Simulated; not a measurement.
{"formula": "RbCeMgTe3", "space_group": "Cmcm", "property": "band gap", "method": {"name": "HSE06, without phonons or spin–orbit coupling", "program": "dft", "known_error": "We have no test on such magnets, and in our tests on 44 magnetic insulators of 3d metals HSE06 missed the measured gap by 0.7 eV on average."}, "notes": ["Whether the gap is direct is judged in the zone of the magnetic cell, which is twice as large as the crystal's primitive cell and folds its bands.", "Spin–orbit coupling, which is left out, splits a partly filled f shell, and may change this gap markedly.", "The remaining notes are on the crystal's structure and ground state.", "r²SCAN leaves the 4f electron of trivalent Ce at the Fermi level, which can make an insulator a metal. A partly filled 4f shell has several states in r²SCAN, and a calculation can end in one that is up to 0.1 eV per atom above the lowest.", "r²SCAN+rVV10 can choose the wrong magnetic order, or give one to a crystal that really has none."], "structure": {"cell": {"a": 4.629, "b": 15.857, "c": 12.187}, "sites": [["Rb", "4c", 0, 0.253, 0.25], ["Ce", "4a", 0, 0, 0], ["Mg", "4c", 0, 0.5367, 0.25], ["Te", "4c", 0, 0.9328, 0.25], ["Te", "8f", 0, 0.3683, 0.5603]], "relaxed_in": "r²SCAN+rVV10", "starting_structure": "a calculated one from the Open Quantum Materials Database"}, "values": {"band_gap_eV": 2.53, "gap_type": "indirect", "least_direct_gap_eV": 2.65, "band_gap_with_spin_orbit_eV": null}, "ground_state": {"method": "r²SCAN+rVV10", "program": "dft", "energy_above_hull_meV_per_atom": 11, "band_gap_eV": 1.07, "band_gap_with_spin_orbit_eV": 1.02, "magnetic_order": "antiferromagnetic"}, "notes_on_the_results": {"notes": ["HSE06 with spin–orbit coupling isn't set up here for magnets. The change that the coupling makes in r²SCAN+rVV10 would leave a gap of 2.48 eV, but what it does to this partly filled shell there needn't hold in HSE06."]}, "run_times": {"this_property": ["HSE06 single point with band energies (24 atoms, 8 k-points, bands at 4 k-points, spin-polarised): 25 min on 32 vCPUs (Intel Xeon)."]}}